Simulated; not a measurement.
{"formula": "Sc6Ru5Pt", "space_group": "Cmmm", "property": "plasma frequency and Fermi velocity", "method": {"name": "r²SCAN", "program": "The DFT code and BoltzTraP2 26.3.1", "known_error": "In our tests on 28 metals, its plasma frequencies missed the measured ones by 13% in the median and were mostly too high, most of all in the magnets Fe and FeSn, at 1.7 and 2.6 times the measured."}, "notes": ["BoltzTraP2 interpolated the bands from 3381 irreducible k-points. The sums over the Fermi surface are at 300 K, without spin–orbit coupling. The plasma frequency is Drude's, unscreened. All electrons are taken to have one mean free path λ, which isn't calculated. Correlations that make electrons heavier are left out."], "values": {"plasma_frequency_eV": 6.15, "rms_fermi_velocity_1e5_m_per_s": 6.75, "resistivity_times_mean_free_path_1e-16_ohm_m2": 9.23, "lowest_plasma_frequency_eV": 5.99, "highest_plasma_frequency_eV": 6.36, "resistivity_times_mean_free_path_along_best_axis_1e-16_ohm_m2": 8.67, "resistivity_times_mean_free_path_along_worst_axis_1e-16_ohm_m2": 9.69}, "structure": {"cell": {"a": 4.535, "b": 13.578, "c": 6.4}, "sites": [["Sc", "4k", 0, 0, 0.2445], ["Sc", "8n", 0, 0.3308, 0.2478], ["Ru", "2b", 0.5, 0, 0], ["Ru", "4i", 0, 0.166, 0], ["Ru", "4j", 0, 0.166, 0.5], ["Pt", "2c", 0.5, 0, 0.5]], "relaxed_in": "r²SCAN", "starting_structure": "a calculated one from the Alexandria database"}, "ground_state": {"method": "r²SCAN", "program": "dft", "energy_above_hull_meV_per_atom": 0, "magnetic_order": "none"}, "notes_on_the_results": {"notes": ["The plasma frequency is 6.36 eV along c, 6.10 along a and 5.99 along b, with a root mean square of 6.15. On their own k-mesh, these sums have 0.52 states per eV and atom at the Fermi level.", "The resistivity times λ is 8.67 × 10⁻¹⁶ Ω m² along c, 9.38 along a and 9.69 along b, with a harmonic mean of 9.23."]}, "run_times": {"this_property": ["r²SCAN single point with band energies, 12 runs (12 atoms, 216 k-points): from 10 s (bands at 80 k-points) to 52 s (bands at 1,127 k-points) on 16 vCPUs, summing to 5.0 min.", "BoltzTraP2, band interpolation and Boltzmann transport, 4 runs (12 atoms, 8 bands): from 5 s (80 irreducible k-points) to 12 s (1,222 irreducible k-points) on 4 vCPUs (AMD EPYC), summing to 28 s.", "BoltzTraP2, band interpolation and Boltzmann transport (12 atoms, 8 bands, 3,381 irreducible k-points): 47 s on 32 vCPUs (AMD EPYC).", "Together these used 1.8 vCPU-hours."]}}